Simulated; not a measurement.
{"formula": "Gd2GeBr2", "space_group": "P-3m1", "property": "refractive index and optical absorption", "method": {"name": "r²SCAN+rVV10 by independent particles, moved to HSE06's gap, without excitons, local fields, phonons or spin–orbit coupling", "program": "dft", "known_error": "We have no test on magnets, and in our tests on 54 other crystals with direct gaps over 1.2 eV, it missed the refractive index measured below the gap by 3% on average."}, "notes": ["In a magnet one shift for all transitions is crude, and those within an ion's own shell, which colour many such crystals, are missing. Local fields would lower the index and the absorption most for light polarised perpendicular to its layers. In our tests on four layered semiconductors, that index less the one within the layers was 0.2 to 0.6 too high, so a large birefringence may be half the real one, and a small one many times too small or of the wrong sign. r²SCAN+rVV10 misplaces the f levels of Gd, so the transitions from or to them are unreliable.", "The remaining notes are on the crystal's structure and ground state.", "r²SCAN+rVV10 can choose the wrong magnetic order, or give one to a crystal that really has none."], "caution": "Some of these results are doubtful; see the notes after them.", "structure": {"cell": {"a": 4.165, "c": 9.822}, "sites": [["Gd", "2d", "1/3", "2/3", 0.1644], ["Ge", "1a", 0, 0, 0], ["Br", "2d", "1/3", "2/3", 0.6574]], "relaxed_in": "r²SCAN+rVV10", "starting_structure": "a calculated one from the Materials Project"}, "values": {"refractive_index_at_long_wavelengths": 3.44, "electronic_permittivity": 11.8, "refractive_index_at_589_nm": 2.49, "refractive_index_at_589_nm_by_polarisation": {"across c": 2.04, "along c": 3.27}, "birefringence_at_long_wavelengths": 1.026, "birefringence_at_589_nm": 1.34, "abbe_number": null, "onset_of_direct_absorption_at_1_per_μm_eV": 0.79, "onset_above_band_gap_eV": 0.3, "onset_of_direct_absorption_at_10_per_μm_eV": 0.89, "direct_absorption_at_589_nm_per_μm": 19, "efficiency_of_an_ideal_solar_cell_0.5_μm_thick_by_direct_absorption_percent": 11.6}, "ground_state": {"method": "r²SCAN+rVV10", "program": "dft", "energy_above_hull_meV_per_atom": 0, "magnetic_order": "antiferromagnetic"}, "notes_on_the_results": {"notes": ["Every transition is moved up by 0.15 eV, which makes the least direct gap 0.49 eV, as in HSE06. That is also its band gap, to within 0.02 eV.", "The transition across r²SCAN+rVV10's least direct gap is forbidden or nearly so: its Kane energy 2|p|²/m is under 0.01 eV. The first transition at that point whose mean Kane energy is 1 eV or more lies 0.31 eV higher.", "Some polarisation reaches 1 per μm at 0.77 eV, and at 1.37 eV all of them do, a spread of 0.61 eV. By axis, it is first reached at 0.78 eV across c and 1.37 eV along c.", "Up to 7 eV, the mean ε₂, smoothed by 0.1 eV, has peaks of 13 at 1.0 eV, 5.7 at 2.3 eV and 6.4 at 5.2 eV.", "Light of 589 nm lies above the direct gap, so the index there is the real part of a complex one, which we haven't tested and which can change fast with the wavelength. The mean index doesn't rise from 656 nm to 486, where it is 2.18 and 2.05, so it has no Abbe number.", "Sunlight (AM1.5G) offers 66.8 mA/cm² above the band gap of 0.48 eV, of which a film 500 nm thick on a mirror, with no reflection at its front, absorbs 56.8. With only the radiative loss of a perfect absorber with that gap, a film's efficiency would be 11.6%.", "The order of its spins splits polarisations that the given structure makes alike, so the spread of the onsets is unsure, and the birefringence may owe something to that order.", "Where absorption is strong near so narrow a direct gap, a small error in that gap changes the index greatly, even at long wavelengths. So the index, the permittivity and any birefringence may be far off.", "The onsets share the error of HSE06's gap. In our tests on 27 semiconductors to which it gave under 1 eV, HSE06 missed the measured gap by 0.2 eV on average.", "The remaining notes are on the crystal's structure and ground state.", "In r²SCAN+rVV10, a gap as narrow as this crystal's is often half the real one, or less."]}, "run_times": {"this_property": ["HSE06 single point with band energies, 2 runs (10 atoms, 30 k-points, bands at 6 k-points, spin-polarised): 54 to 58 s each on 16 vCPUs (AMD EPYC).", "PBEsol+U single point, 2 runs (10 atoms, 8 k-points, spin-polarised): 5 s each on 4 vCPUs.", "PBEsol+U search for the lowest filling of the orbitals (10 atoms, 8 k-points, spin-polarised, light settings): 21 s on 4 vCPUs (Intel Xeon 6975P-C).", "r²SCAN+rVV10 single point with independent-particle optics (10 atoms, 288 k-points, 165 bands, k·p interpolation between the k-points, spin-polarised): 2.0 min on 16 vCPUs (AMD EPYC).", "r²SCAN+rVV10 single point with independent-particle optics (10 atoms, 288 k-points, 1 k-point for the optics, 62 empty bands, spin-polarised): 50 s on 16 vCPUs (AMD EPYC).", "Together these used 78 vCPU-minutes."]}}